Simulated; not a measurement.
{"formula": "CmPt2", "space_group": "Fd-3m", "property": "magnetic ground state among collinear orders", "method": {"name": "r²SCAN", "program": "dft", "known_error": "On compounds of Ce, Yb and the actinides in our tests, it told rightly whether a magnet has a net moment or is an antiferromagnet in 29 of 41, and gave moments to 30 of 43 that have no magnetic order."}, "notes": ["The moments are spins alone, and a site's is that within a sphere whose radius is about 0.4 of its atom's shortest bond.", "The values with spin–orbit coupling rest on a further run, with no atom moved and the spins started along c. All the others leave it out.", "Nearly all the compounds of Cm from which the hull is built are copies of like elements' compounds, so a missing competing phase is likelier than usual.", "r²SCAN can choose the wrong magnetic order in a metal."], "caution": "Some of these results are doubtful; see the notes after them.", "structure": {"origin_choice": 2, "cell": {"a": 7.706}, "sites": [["Cm", "8a", 0.125, 0.125, 0.125], ["Pt", "16d", 0.5, 0.5, 0.5]], "relaxed_in": "r²SCAN", "starting_structure": "a measured one from the Crystallography Open Database"}, "values": {"magnetic_order": "antiferromagnetic", "kind_of_order_is_decided_in_this_method": true, "net_moment_μB_per_formula_unit": 0.0, "site_moments_μB": {"Cm": [6.87, -6.87]}, "with_spin_orbit": {"sizes_of_spin_moments_μB": {"Cm": 6.7}}, "without_it_on_the_same_k_points": {"sizes_of_spin_moments_μB": {"Cm": 6.87}}, "list_of_orders": [{"order": "the ground state's order (spins opposed in 3/4 of the Cm–Cm pairs at 3.34 Å)", "energy_meV_per_magnetic_atom": -8.7}, {"order": "spins opposed in half of the Cm–Cm pairs at 3.34 Å", "energy_meV_per_magnetic_atom": -6.2}, {"order": "spins opposed in 1/4 of the Cm–Cm pairs at 3.34 Å", "energy_meV_per_magnetic_atom": -2.5}, {"order": "spins opposed in all of the Cm–Cm pairs at 3.34 Å", "energy_meV_per_magnetic_atom": -0.8}, {"order": "parallel spins", "energy_meV_per_magnetic_atom": 0}]}, "ground_state": {"method": "r²SCAN", "program": "dft", "energy_above_hull_meV_per_atom": 0}, "notes_on_the_results": {"notes": ["By their coarse meshes of k-points, the list's energies can be several meV off.", "Spins are opposed in 3/4 of the Cm–Cm pairs at 3.34 Å. The spins form (111) layers 1.1 to 3.3 Å apart, two up and two down.", "This is the lowest state found from five collinear starts. The list's distances and energies, per Cm, are from rougher runs with fewer k-points, on the structure relaxed from parallel spins. With the full k-points, and relaxed only where that promised a gain, this state lies 8.3 meV per Cm below parallel spins. Relaxing this order promised next to no gain, so its structure is the one to which the parallel start relaxed."]}}